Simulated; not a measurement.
{"material": "amorphous Sc₀.₈Zn₀.₂O₁.₄ on GaN", "family": "amorphous insulators on GaN and silicon carbide", "design": {"channel": "GaN", "host": "Sc", "guest": "Zn", "share": 0.2, "nitrogen": 0}, "what": "one periodic stack of amorphous Sc₀.₈Zn₀.₂O₁.₄ and GaN(0001), with two interfaces", "formula": "Ga120Sc40Zn10H18N120O79", "method": "Quenched from the melt with the learned potential PET-MAD, and partly relaxed in r²SCAN with the channel's inner planes held. The barriers use this stack's line-up, HSE06 edges for the channel, and dielectric-dependent PBE0 edges for the vibrating glass. The channel is two mirrored halves, whose backs are capped with hydrogen and face each other across a gap.", "check_against_measurements": {"summary": "Barriers for holes were compared with 18 photoemission values from three groups, mostly of simple oxides on GaN. A change of insulator within one group's values was 0.63 eV off, against 1.03 eV for predicting no change, but among the metal oxides alone it was hardly better than predicting no change. Barriers for electrons failed the same check (1.6 eV off, no better than no change), and oxynitrides, the interface's own dipole and the other properties are unchecked.", "properties": {"barrier for holes": {"bar": "missed, with an error in a change of 0.63 eV, where 0.5 was allowed and predicting no change gives 1.03", "least_change_taken_as_resolved": "0.65 eV"}}, "failed": {"barrier for electrons": "an error in a change of 1.63 eV, against a bar of 0.50 and 1.60 for predicting no change"}}, "known_limit": "Against 12 measured cases on GaN and SiC, ten of this method's conduction edges were within about 0.8 eV, as often high as low. MgO's was about 3 eV too low, and that of an oxide of Al and Ti 1.5 eV too high. So a change in the barrier for electrons between insulators was no better than predicting none.", "caveats": ["By our own rule, a cell is partly crystallised if its cations' strongest Bragg peak is over half a perfect crystal's. Glassy ones have 0.15 to 0.4 of it, and some lie between.", "The hybrid's gaps of these glasses can miss those of real films by about 2 eV either way. Silica's is 9.9 eV against a measured 8.9 (Afanas'ev and Stesmans, 2000), and MgO's barriers on GaN are 2.3 eV for holes and 0.1 for electrons, against a measured 1.2 and 2.8 (Supardan and colleagues, 2019)."], "quench_ps": 13.8, "partly_crystallised": false, "strongest_bragg_peak_of_the_cations": 0.453, "barriers_ev": {"electrons": 1.566, "holes": 0.734}, "r2scan_gap_at_one_k_point_ev": 2.166, "largest_force_left_ev_angstrom": 0.042, "structure_from_learned_potential": {"lattice_angstrom": [[9.567, 5.524, 0.0], [-9.567, 5.524, 0.0], [0.0, 0.0, 46.4]], "sites_fractional": [["Ga", 0.0011, 0.5052, 0.6044], ["Ga", 0.1691, 0.8379, 0.6038], ["Ga", 0.002, 0.0064, 0.6042], ["Ga", 0.1692, 0.3382, 0.6036], ["Ga", 0.3346, 0.6711, 0.6046], ["Ga", 0.3355, 0.1702, 0.6037], ["Ga", 0.5015, 0.5038, 0.6038], ["Ga", 0.6701, 0.8382, 0.6039], ["Ga", 0.502, 0.0028, 0.6055], ["Ga", 0.6686, 0.3375, 0.6057], ["Ga", 0.8341, 0.6697, 0.604], ["Ga", 0.8344, 0.1702, 0.6045], ["N", 0.1675, 0.6703, 0.5906], ["N", 0.3364, 0.003, 0.5906], ["N", 0.1686, 0.1709, 0.5903], ["N", 0.3346, 0.5046, 0.5904], ["N", 0.502, 0.837, 0.5913], ["N", 0.5026, 0.337, 0.5911], ["N", 0.6689, 0.6707, 0.5903], ["N", 0.8361, 0.0055, 0.5904], ["N", 0.6675, 0.1696, 0.5914], ["N", 0.8346, 0.5035, 0.5908], ["N", 0.0014, 0.8381, 0.5911], ["N", 0.0008, 0.3375, 0.5911], ["Ga", 0.1668, 0.6669, 0.5486], ["Ga", 0.3341, 0.0003, 0.5486], ["Ga", 0.1669, 0.167, 0.5484], ["Ga", 0.3336, 0.5008, 0.5485], ["Ga", 0.5002, 0.834, 0.5489], ["Ga", 0.5008, 0.3339, 0.5488], ["Ga", 0.667, 0.6672, 0.5485], ["Ga", 0.8338, 0.0008, 0.5485], ["Ga", 0.6666, 0.167, 0.5491], ["Ga", 0.8333, 0.5001, 0.5487], ["Ga", 0.0001, 0.8339, 0.5487], ["Ga", 0.9999, 0.3338, 0.5487], ["N", 0.0, 0.5, 0.5349], ["N", 0.1667, 0.8333, 0.5349], ["N", 0.0, 0.0, 0.5349], ["N", 0.1667, 0.3333, 0.5349], ["N", 0.3333, 0.6667, 0.5349], ["N", 0.3333, 0.1667, 0.5349], ["N", 0.5, 0.5, 0.5349], ["N", 0.6667, 0.8333, 0.5349], ["N", 0.5, 0.0, 0.5349], ["N", 0.6667, 0.3333, 0.5349], ["N", 0.8333, 0.6667, 0.5349], ["N", 0.8333, 0.1667, 0.5349], ["Ga", 0.0, 0.5, 0.4927], ["Ga", 0.1667, 0.8333, 0.4927], ["Ga", 0.0, 0.0, 0.4927], ["Ga", 0.1667, 0.3333, 0.4927], ["Ga", 0.3333, 0.6667, 0.4927], ["Ga", 0.3333, 0.1667, 0.4927], ["Ga", 0.5, 0.5, 0.4927], ["Ga", 0.6667, 0.8333, 0.4927], ["Ga", 0.5, 0.0, 0.4927], ["Ga", 0.6667, 0.3333, 0.4927], ["Ga", 0.8333, 0.6667, 0.4927], ["Ga", 0.8333, 0.1667, 0.4927], ["N", 0.1667, 0.6667, 0.4789], ["N", 0.3333, 1.0, 0.4789], ["N", 0.1667, 0.1667, 0.4789], ["N", 0.3333, 0.5, 0.4789], ["N", 0.5, 0.8333, 0.4789], ["N", 0.5, 0.3333, 0.4789], ["N", 0.6667, 0.6667, 0.4789], ["N", 0.8333, 1.0, 0.4789], ["N", 0.6667, 0.1667, 0.4789], ["N", 0.8333, 0.5, 0.4789], ["N", 0.0, 0.8333, 0.4789], ["N", 1.0, 0.3333, 0.4789], ["Ga", 0.1667, 0.6667, 0.4368], ["Ga", 0.3333, 1.0, 0.4368], ["Ga", 0.1667, 0.1667, 0.4368], ["Ga", 0.3333, 0.5, 0.4368], ["Ga", 0.5, 0.8333, 0.4368], ["Ga", 0.5, 0.3333, 0.4368], ["Ga", 0.6667, 0.6667, 0.4368], ["Ga", 0.8333, 1.0, 0.4368], ["Ga", 0.6667, 0.1667, 0.4368], ["Ga", 0.8333, 0.5, 0.4368], ["Ga", 0.0, 0.8333, 0.4368], ["Ga", 1.0, 0.3333, 0.4368], ["N", 0.0, 0.5, 0.423], ["N", 0.1667, 0.8333, 0.423], ["N", 0.0, 0.0, 0.423], ["N", 0.1667, 0.3333, 0.423], ["N", 0.3333, 0.6667, 0.423], ["N", 0.3333, 0.1667, 0.423], ["N", 0.5, 0.5, 0.423], ["N", 0.6667, 0.8333, 0.423], ["N", 0.5, 0.0, 0.423], ["N", 0.6667, 0.3333, 0.423], ["N", 0.8333, 0.6667, 0.423], ["N", 0.8333, 0.1667, 0.423], ["Ga", 0.0, 0.5, 0.3808], ["Ga", 0.1667, 0.8333, 0.3808], ["Ga", 0.0, 0.0, 0.3808], ["Ga", 0.1667, 0.3333, 0.3808], ["Ga", 0.3333, 0.6667, 0.3808], ["Ga", 0.3333, 0.1667, 0.3808], ["Ga", 0.5, 0.5, 0.3808], ["Ga", 0.6667, 0.8333, 0.3808], ["Ga", 0.5, 0.0, 0.3808], ["Ga", 0.6667, 0.3333, 0.3808], ["Ga", 0.8333, 0.6667, 0.3808], ["Ga", 0.8333, 0.1667, 0.3808], ["N", 0.1667, 0.6667, 0.367], ["N", 0.3333, 1.0, 0.367], ["N", 0.1667, 0.1667, 0.367], ["N", 0.3333, 0.5, 0.367], ["N", 0.5, 0.8333, 0.367], ["N", 0.5, 0.3333, 0.367], ["N", 0.6667, 0.6667, 0.367], ["N", 0.8333, 1.0, 0.367], ["N", 0.6667, 0.1667, 0.367], ["N", 0.8333, 0.5, 0.367], ["N", 0.0, 0.8333, 0.367], ["N", 1.0, 0.3333, 0.367], ["H", 0.3333, 1.0, 0.345], ["H", 0.1667, 0.1667, 0.345], ["H", 0.3333, 0.5, 0.345], ["H", 0.5, 0.8333, 0.345], ["H", 0.6667, 0.6667, 0.345], ["H", 0.6667, 0.1667, 0.345], ["H", 0.8333, 0.5, 0.345], ["H", 0.0, 0.8333, 0.345], ["H", 1.0, 0.3333, 0.345], ["Ga", 0.0028, 0.4985, 0.9996], ["Ga", 0.1707, 0.8331, 0.001], ["Ga", 0.0026, 0.9985, 0.0006], ["Ga", 0.171, 0.3341, 0.0002], ["Ga", 0.3384, 0.6658, 0.9998], ["Ga", 0.3384, 0.1663, 0.0015], ["Ga", 0.503, 0.4998, 0.9999], ["Ga", 0.6699, 0.833, 0.9994], ["Ga", 0.5043, 0.9991, 0.0007], ["Ga", 0.6715, 0.3344, 0.9998], ["Ga", 0.8372, 0.6654, 0.0002], ["Ga", 0.8378, 0.1661, 0.9997], ["N", 0.1704, 0.665, 0.0135], ["N", 0.3377, 0.9989, 0.0145], ["N", 0.1692, 0.1663, 0.0139], ["N", 0.3362, 0.4996, 0.014], ["N", 0.5033, 0.832, 0.0137], ["N", 0.5047, 0.3344, 0.0137], ["N", 0.6708, 0.6671, 0.0135], ["N", 0.836, 0.9992, 0.0137], ["N", 0.6708, 0.1662, 0.0137], ["N", 0.8382, 0.5005, 0.014], ["N", 0.0029, 0.8325, 0.014], ["N", 0.0033, 0.3326, 0.0135], ["Ga", 0.1672, 0.6662, 0.0558], ["Ga", 0.334, 0.9997, 0.0563], ["Ga", 0.1668, 0.1668, 0.056], ["Ga", 0.3338, 0.5001, 0.056], ["Ga", 0.5005, 0.833, 0.0559], ["Ga", 0.5011, 0.3339, 0.0559], ["Ga", 0.6673, 0.6669, 0.0557], ["Ga", 0.8334, 0.9999, 0.0558], ["Ga", 0.6674, 0.1668, 0.0558], ["Ga", 0.8341, 0.5001, 0.0559], ["Ga", 0.0002, 0.8331, 0.0561], ["Ga", 0.0003, 0.3333, 0.0558], ["N", 0.0, 0.5, 0.0698], ["N", 0.1667, 0.8333, 0.0698], ["N", 0.0, 0.0, 0.0698], ["N", 0.1667, 0.3333, 0.0698], ["N", 0.3333, 0.6667, 0.0698], ["N", 0.3333, 0.1667, 0.0698], ["N", 0.5, 0.5, 0.0698], ["N", 0.6667, 0.8333, 0.0698], ["N", 0.5, 0.0, 0.0698], ["N", 0.6667, 0.3333, 0.0698], ["N", 0.8333, 0.6667, 0.0698], ["N", 0.8333, 0.1667, 0.0698], ["Ga", 0.0, 0.5, 0.1119], ["Ga", 0.1667, 0.8333, 0.1119], ["Ga", 0.0, 0.0, 0.1119], ["Ga", 0.1667, 0.3333, 0.1119], ["Ga", 0.3333, 0.6667, 0.1119], ["Ga", 0.3333, 0.1667, 0.1119], ["Ga", 0.5, 0.5, 0.1119], ["Ga", 0.6667, 0.8333, 0.1119], ["Ga", 0.5, 0.0, 0.1119], ["Ga", 0.6667, 0.3333, 0.1119], ["Ga", 0.8333, 0.6667, 0.1119], ["Ga", 0.8333, 0.1667, 0.1119], ["N", 0.1667, 0.6667, 0.1257], ["N", 0.3333, 1.0, 0.1257], ["N", 0.1667, 0.1667, 0.1257], ["N", 0.3333, 0.5, 0.1257], ["N", 0.5, 0.8333, 0.1257], ["N", 0.5, 0.3333, 0.1257], ["N", 0.6667, 0.6667, 0.1257], ["N", 0.8333, 1.0, 0.1257], ["N", 0.6667, 0.1667, 0.1257], ["N", 0.8333, 0.5, 0.1257], ["N", 0.0, 0.8333, 0.1257], ["N", 1.0, 0.3333, 0.1257], ["Ga", 0.1667, 0.6667, 0.1679], ["Ga", 0.3333, 1.0, 0.1679], ["Ga", 0.1667, 0.1667, 0.1679], ["Ga", 0.3333, 0.5, 0.1679], ["Ga", 0.5, 0.8333, 0.1679], ["Ga", 0.5, 0.3333, 0.1679], ["Ga", 0.6667, 0.6667, 0.1679], ["Ga", 0.8333, 1.0, 0.1679], ["Ga", 0.6667, 0.1667, 0.1679], ["Ga", 0.8333, 0.5, 0.1679], ["Ga", 0.0, 0.8333, 0.1679], ["Ga", 1.0, 0.3333, 0.1679], ["N", 0.0, 0.5, 0.1817], ["N", 0.1667, 0.8333, 0.1817], ["N", 0.0, 0.0, 0.1817], ["N", 0.1667, 0.3333, 0.1817], ["N", 0.3333, 0.6667, 0.1817], ["N", 0.3333, 0.1667, 0.1817], ["N", 0.5, 0.5, 0.1817], ["N", 0.6667, 0.8333, 0.1817], ["N", 0.5, 0.0, 0.1817], ["N", 0.6667, 0.3333, 0.1817], ["N", 0.8333, 0.6667, 0.1817], ["N", 0.8333, 0.1667, 0.1817], ["Ga", 0.0, 0.5, 0.2239], ["Ga", 0.1667, 0.8333, 0.2239], ["Ga", 0.0, 0.0, 0.2239], ["Ga", 0.1667, 0.3333, 0.2239], ["Ga", 0.3333, 0.6667, 0.2239], ["Ga", 0.3333, 0.1667, 0.2239], ["Ga", 0.5, 0.5, 0.2239], ["Ga", 0.6667, 0.8333, 0.2239], ["Ga", 0.5, 0.0, 0.2239], ["Ga", 0.6667, 0.3333, 0.2239], ["Ga", 0.8333, 0.6667, 0.2239], ["Ga", 0.8333, 0.1667, 0.2239], ["N", 0.1667, 0.6667, 0.2377], ["N", 0.3333, 1.0, 0.2377], ["N", 0.1667, 0.1667, 0.2377], ["N", 0.3333, 0.5, 0.2377], ["N", 0.5, 0.8333, 0.2377], ["N", 0.5, 0.3333, 0.2377], ["N", 0.6667, 0.6667, 0.2377], ["N", 0.8333, 1.0, 0.2377], ["N", 0.6667, 0.1667, 0.2377], ["N", 0.8333, 0.5, 0.2377], ["N", 0.0, 0.8333, 0.2377], ["N", 1.0, 0.3333, 0.2377], ["H", 0.3333, 1.0, 0.2597], ["H", 0.1667, 0.1667, 0.2597], ["H", 0.3333, 0.5, 0.2597], ["H", 0.5, 0.8333, 0.2597], ["H", 0.6667, 0.6667, 0.2597], ["H", 0.6667, 0.1667, 0.2597], ["H", 0.8333, 0.5, 0.2597], ["H", 0.0, 0.8333, 0.2597], ["H", 1.0, 0.3333, 0.2597], ["O", 0.0143, 0.794, 0.8596], ["O", 0.1816, 0.5007, 0.913], ["O", 0.8294, 0.8279, 0.9141], ["Sc", 0.3428, 0.1322, 0.8339], ["Sc", 0.3509, 0.4974, 0.9335], ["Sc", 0.5872, 0.0501, 0.7967], ["Sc", 0.0082, 0.3323, 0.9322], ["O", 0.1736, 0.8321, 0.9611], ["O", 0.8404, 0.3438, 0.6895], ["Zn", 0.5078, 0.3605, 0.7052], ["Sc", 0.6697, 0.1798, 0.6712], ["Sc", 0.1839, 0.8403, 0.8832], ["O", 0.3127, 0.8457, 0.6933], ["Sc", 0.8606, 0.1457, 0.8449], ["O", 0.172, 0.3421, 0.6439], ["O", 0.5018, 0.1751, 0.6928], ["O", 0.3286, 0.3567, 0.6945], ["Sc", 0.828, 0.5038, 0.6713], ["Sc", 0.9848, 0.7533, 0.7804], ["O", 0.5052, 0.6837, 0.6886], ["O", 0.015, 0.2998, 0.867], ["O", 0.5136, 0.8485, 0.868], ["O", 0.5584, 0.0098, 0.752], ["O", 0.8358, 0.958, 0.8548], ["O", 0.9587, 0.5732, 0.8017], ["Sc", 0.6957, 0.4155, 0.7771], ["O", 0.5032, 0.5161, 0.9606], ["O", 0.8654, 0.8035, 0.8039], ["O", 0.3307, 0.2923, 0.8047], ["O", 0.1833, 0.207, 0.7456], ["O", 0.0054, 0.0161, 0.6448], ["O", 0.8419, 0.3314, 0.915], ["Sc", 0.168, 0.8455, 0.724], ["O", 0.5014, 0.0115, 0.6459], ["Sc", 0.5443, 0.0382, 0.876], ["Sc", 0.1872, 0.1882, 0.667], ["O", 0.0038, 0.9952, 0.9601], ["O", 0.6737, 0.0045, 0.9122], ["Zn", 0.0296, 0.66, 0.8363], ["Zn", 0.4936, 0.849, 0.678], ["O", 0.6747, 0.4991, 0.9125], ["O", 0.1582, 0.0056, 0.6917], ["Sc", 0.8416, 0.9985, 0.9332], ["Sc", 0.6808, 0.1769, 0.9373], ["O", 0.5881, 0.6725, 0.839], ["Sc", 0.6765, 0.9283, 0.7443], ["O", 0.5167, 0.1521, 0.9106], ["O", 0.673, 0.8392, 0.9592], ["O", 0.8473, 0.165, 0.9593], ["Sc", 0.0015, 0.8297, 0.9351], ["Sc", 0.6587, 0.6759, 0.6666], ["Sc", 0.1757, 0.6654, 0.9375], ["O", 0.9911, 0.8528, 0.7412], ["O", 0.1694, 0.8416, 0.6441], ["O", 0.0126, 0.498, 0.9593], ["O", 0.8388, 0.1722, 0.6453], ["Zn", 0.1678, 0.2873, 0.8187], ["O", 0.9796, 0.2015, 0.8089], ["O", 0.5101, 0.9993, 0.9602], ["O", 0.7527, 0.2613, 0.7814], ["Sc", 0.0008, 0.8433, 0.6662], ["Sc", 0.9939, 0.9276, 0.8354], ["O", 0.5027, 0.526, 0.643], ["O", 0.6134, 0.514, 0.7987], ["Sc", 0.6738, 0.7439, 0.7973], ["O", 0.1494, 0.733, 0.7584], ["O", 0.3333, 0.8383, 0.9146], ["O", 0.0265, 0.6799, 0.9141], ["Sc", 0.8995, 0.2144, 0.7721], ["O", 0.4126, 0.857, 0.8027], ["Sc", 0.8256, 0.0047, 0.6698], ["Sc", 0.1825, 0.1652, 0.9395], ["Sc", 0.6705, 0.6528, 0.9356], ["Sc", 0.0287, 0.0387, 0.7267], ["O", 0.843, 0.8485, 0.6921], ["O", 0.7023, 0.951, 0.7887], ["O", 0.1693, 0.4981, 0.6914], ["O", 0.1802, 0.3356, 0.9598], ["O", 0.6879, 0.3444, 0.6451], ["O", 0.0318, 0.1933, 0.6935], ["Sc", 0.1678, 0.2562, 0.8784], ["Sc", 0.3476, 0.5222, 0.6681], ["O", 0.5209, 0.6723, 0.912], ["Zn", 0.5129, 0.329, 0.8983], ["O", 0.3508, 0.9846, 0.8596], ["O", 0.3219, 0.159, 0.6433], ["O", 0.8279, 0.5784, 0.7542], ["O", 0.6907, 0.8505, 0.6435], ["Sc", 0.8342, 0.494, 0.9325], ["O", 0.346, 0.6682, 0.9591], ["O", 0.1868, 0.6745, 0.8577], ["O", 0.3306, 0.1515, 0.962], ["O", 0.6679, 0.1197, 0.8419], ["O", 0.2798, 0.4276, 0.8499], ["O", 0.4434, 0.1301, 0.7976], ["O", 0.6965, 0.3382, 0.9609], ["O", 0.6715, 0.0078, 0.6928], ["Sc", 0.1667, 0.3535, 0.723], ["O", 0.8418, 0.6633, 0.9597], ["O", 0.323, 0.6721, 0.6445], ["O", 0.8794, 0.0712, 0.742], ["O", 0.004, 0.5116, 0.6451], ["O", 0.298, 0.0177, 0.7464], ["O", 0.1774, 0.9869, 0.914], ["O", 0.4726, 0.307, 0.8567], ["Sc", 0.3497, 0.0102, 0.9376], ["Zn", 0.4992, 0.1148, 0.7324], ["Sc", 0.5084, 0.8326, 0.9331], ["Sc", 0.3467, 0.2012, 0.7681], ["Sc", 0.4772, 0.4582, 0.832], ["Zn", 0.2902, 0.907, 0.784], ["O", 0.8351, 0.6725, 0.6445], ["Sc", 0.7879, 0.6928, 0.7279], ["Zn", 0.0551, 0.5416, 0.7701], ["O", 0.1406, 0.9199, 0.8053], ["O", 0.0643, 0.3914, 0.7548], ["Zn", 0.369, 0.7918, 0.8399], ["O", 0.5286, 0.3129, 0.7463], ["O", 0.0113, 0.6916, 0.6913], ["O", 0.6691, 0.7415, 0.7514], ["O", 0.3211, 0.3199, 0.9107], ["Sc", 0.3429, 0.0186, 0.6681], ["Sc", 0.1703, 0.6756, 0.6693], ["O", 0.6844, 0.5388, 0.6952], ["Sc", 0.9997, 0.3448, 0.6682], ["Sc", 0.6565, 0.7966, 0.8727], ["O", 0.1546, 0.1201, 0.8489], ["O", 0.025, 0.1644, 0.9148], ["Zn", 0.1621, 0.4988, 0.8692]]}, "structure_after_r2scan": {"lattice_angstrom": [[9.567, 5.524, 0.0], [-9.567, 5.524, 0.0], [0.0, 0.0, 46.4]], "sites_fractional": [["Ga", 0.9992, 0.5035, 0.6046], ["Ga", 0.167, 0.8362, 0.6041], ["Ga", 1.0, 0.0048, 0.6046], ["Ga", 0.1673, 0.3364, 0.6039], ["Ga", 0.3328, 0.6696, 0.6049], ["Ga", 0.3333, 0.1685, 0.6041], ["Ga", 0.4994, 0.5024, 0.6042], ["Ga", 0.6684, 0.8364, 0.6041], ["Ga", 0.4998, 0.0014, 0.6056], ["Ga", 0.6669, 0.3357, 0.6057], ["Ga", 0.8318, 0.6678, 0.6042], ["Ga", 0.8322, 0.1682, 0.6047], ["N", 0.1659, 0.669, 0.5908], ["N", 0.3342, 0.0017, 0.5908], ["N", 0.1668, 0.1695, 0.5905], ["N", 0.3327, 0.5032, 0.5906], ["N", 0.5003, 0.8356, 0.5914], ["N", 0.5005, 0.3355, 0.5913], ["N", 0.6669, 0.6689, 0.5904], ["N", 0.8343, 0.0039, 0.5905], ["N", 0.6659, 0.1681, 0.5913], ["N", 0.833, 0.5021, 0.5908], ["N", 0.9994, 0.8366, 0.5913], ["N", 0.9991, 0.336, 0.5913], ["Ga", 0.1666, 0.6668, 0.5488], ["Ga", 0.3338, 0.0002, 0.5488], ["Ga", 0.1667, 0.167, 0.5487], ["Ga", 0.3333, 0.5006, 0.5487], ["Ga", 0.5, 0.8338, 0.5491], ["Ga", 0.5004, 0.3337, 0.5491], ["Ga", 0.6668, 0.667, 0.5486], ["Ga", 0.8336, 0.0007, 0.5487], ["Ga", 0.6664, 0.1668, 0.5492], ["Ga", 0.8332, 0.5001, 0.5489], ["Ga", 0.9999, 0.8338, 0.5489], ["Ga", 0.9998, 0.3336, 0.549], ["N", 0.0, 0.5, 0.5349], ["N", 0.1667, 0.8333, 0.5349], ["N", 0.0, 0.0, 0.5349], ["N", 0.1667, 0.3333, 0.5349], ["N", 0.3333, 0.6667, 0.5349], ["N", 0.3333, 0.1667, 0.5349], ["N", 0.5, 0.5, 0.5349], ["N", 0.6667, 0.8333, 0.5349], ["N", 0.5, 0.0, 0.5349], ["N", 0.6667, 0.3333, 0.5349], ["N", 0.8333, 0.6667, 0.5349], ["N", 0.8333, 0.1667, 0.5349], ["Ga", 0.0, 0.5, 0.4927], ["Ga", 0.1667, 0.8333, 0.4927], ["Ga", 0.0, 0.0, 0.4927], ["Ga", 0.1667, 0.3333, 0.4927], ["Ga", 0.3333, 0.6667, 0.4927], ["Ga", 0.3333, 0.1667, 0.4927], ["Ga", 0.5, 0.5, 0.4927], ["Ga", 0.6667, 0.8333, 0.4927], ["Ga", 0.5, 0.0, 0.4927], ["Ga", 0.6667, 0.3333, 0.4927], ["Ga", 0.8333, 0.6667, 0.4927], ["Ga", 0.8333, 0.1667, 0.4927], ["N", 0.1667, 0.6667, 0.4789], ["N", 0.3333, 1.0, 0.4789], ["N", 0.1667, 0.1667, 0.4789], ["N", 0.3333, 0.5, 0.4789], ["N", 0.5, 0.8333, 0.4789], ["N", 0.5, 0.3333, 0.4789], ["N", 0.6667, 0.6667, 0.4789], ["N", 0.8333, 1.0, 0.4789], ["N", 0.6667, 0.1667, 0.4789], ["N", 0.8333, 0.5, 0.4789], ["N", 0.0, 0.8333, 0.4789], ["N", 1.0, 0.3333, 0.4789], ["Ga", 0.1667, 0.6667, 0.4368], ["Ga", 0.3333, 1.0, 0.4368], ["Ga", 0.1667, 0.1667, 0.4368], ["Ga", 0.3333, 0.5, 0.4368], ["Ga", 0.5, 0.8333, 0.4368], ["Ga", 0.5, 0.3333, 0.4368], ["Ga", 0.6667, 0.6667, 0.4368], ["Ga", 0.8333, 1.0, 0.4368], ["Ga", 0.6667, 0.1667, 0.4368], ["Ga", 0.8333, 0.5, 0.4368], ["Ga", 0.0, 0.8333, 0.4368], ["Ga", 1.0, 0.3333, 0.4368], ["N", 0.0, 0.5, 0.423], ["N", 0.1667, 0.8333, 0.423], ["N", 0.0, 0.0, 0.423], ["N", 0.1667, 0.3333, 0.423], ["N", 0.3333, 0.6667, 0.423], ["N", 0.3333, 0.1667, 0.423], ["N", 0.5, 0.5, 0.423], ["N", 0.6667, 0.8333, 0.423], ["N", 0.5, 0.0, 0.423], ["N", 0.6667, 0.3333, 0.423], ["N", 0.8333, 0.6667, 0.423], ["N", 0.8333, 0.1667, 0.423], ["Ga", 0.0, 0.5, 0.3808], ["Ga", 0.1667, 0.8333, 0.3808], ["Ga", 0.0, 0.0, 0.3808], ["Ga", 0.1667, 0.3333, 0.3808], ["Ga", 0.3333, 0.6667, 0.3808], ["Ga", 0.3333, 0.1667, 0.3808], ["Ga", 0.5, 0.5, 0.3808], ["Ga", 0.6667, 0.8333, 0.3808], ["Ga", 0.5, 0.0, 0.3808], ["Ga", 0.6667, 0.3333, 0.3808], ["Ga", 0.8333, 0.6667, 0.3808], ["Ga", 0.8333, 0.1667, 0.3808], ["N", 0.1667, 0.6667, 0.367], ["N", 0.3333, 1.0, 0.367], ["N", 0.1667, 0.1667, 0.367], ["N", 0.3333, 0.5, 0.367], ["N", 0.5, 0.8333, 0.367], ["N", 0.5, 0.3333, 0.367], ["N", 0.6667, 0.6667, 0.367], ["N", 0.8333, 1.0, 0.367], ["N", 0.6667, 0.1667, 0.367], ["N", 0.8333, 0.5, 0.367], ["N", 0.0, 0.8333, 0.367], ["N", 1.0, 0.3333, 0.367], ["H", 0.3333, 1.0, 0.345], ["H", 0.1667, 0.1667, 0.345], ["H", 0.3333, 0.5, 0.345], ["H", 0.5, 0.8333, 0.345], ["H", 0.6667, 0.6667, 0.345], ["H", 0.6667, 0.1667, 0.345], ["H", 0.8333, 0.5, 0.345], ["H", 0.0, 0.8333, 0.345], ["H", 1.0, 0.3333, 0.345], ["Ga", 0.9993, 0.4964, 0.9996], ["Ga", 0.1672, 0.8311, 0.0009], ["Ga", 0.999, 0.9966, 0.0006], ["Ga", 0.1677, 0.3322, 0.0001], ["Ga", 0.3348, 0.6638, 0.9997], ["Ga", 0.3348, 0.1644, 0.0012], ["Ga", 0.4994, 0.4981, 0.9998], ["Ga", 0.6664, 0.8312, 0.9992], ["Ga", 0.5007, 0.9971, 0.0005], ["Ga", 0.6684, 0.3322, 0.9998], ["Ga", 0.8333, 0.6629, 0.0002], ["Ga", 0.8341, 0.164, 0.9994], ["N", 0.1673, 0.6632, 0.0135], ["N", 0.3346, 0.9972, 0.0144], ["N", 0.1662, 0.1646, 0.0138], ["N", 0.333, 0.498, 0.014], ["N", 0.5002, 0.8303, 0.0137], ["N", 0.5016, 0.3326, 0.0136], ["N", 0.6676, 0.6655, 0.0135], ["N", 0.8327, 0.9975, 0.0136], ["N", 0.6677, 0.1642, 0.0136], ["N", 0.835, 0.4985, 0.014], ["N", 0.9996, 0.8306, 0.0139], ["N", 1.0, 0.3305, 0.0135], ["Ga", 0.1668, 0.6659, 0.0556], ["Ga", 0.3337, 0.9996, 0.0562], ["Ga", 0.1664, 0.1666, 0.0559], ["Ga", 0.3333, 0.4999, 0.0559], ["Ga", 0.5001, 0.8329, 0.0557], ["Ga", 0.5007, 0.3337, 0.0557], ["Ga", 0.6669, 0.6668, 0.0556], ["Ga", 0.833, 0.9997, 0.0557], ["Ga", 0.667, 0.1665, 0.0557], ["Ga", 0.8338, 0.5, 0.0558], ["Ga", 0.9998, 0.8329, 0.0559], ["Ga", 0.9999, 0.333, 0.0556], ["N", 0.0, 0.5, 0.0698], ["N", 0.1667, 0.8333, 0.0698], ["N", 0.0, 0.0, 0.0698], ["N", 0.1667, 0.3333, 0.0698], ["N", 0.3333, 0.6667, 0.0698], ["N", 0.3333, 0.1667, 0.0698], ["N", 0.5, 0.5, 0.0698], ["N", 0.6667, 0.8333, 0.0698], ["N", 0.5, 0.0, 0.0698], ["N", 0.6667, 0.3333, 0.0698], ["N", 0.8333, 0.6667, 0.0698], ["N", 0.8333, 0.1667, 0.0698], ["Ga", 0.0, 0.5, 0.1119], ["Ga", 0.1667, 0.8333, 0.1119], ["Ga", 0.0, 0.0, 0.1119], ["Ga", 0.1667, 0.3333, 0.1119], ["Ga", 0.3333, 0.6667, 0.1119], ["Ga", 0.3333, 0.1667, 0.1119], ["Ga", 0.5, 0.5, 0.1119], ["Ga", 0.6667, 0.8333, 0.1119], ["Ga", 0.5, 0.0, 0.1119], ["Ga", 0.6667, 0.3333, 0.1119], ["Ga", 0.8333, 0.6667, 0.1119], ["Ga", 0.8333, 0.1667, 0.1119], ["N", 0.1667, 0.6667, 0.1257], ["N", 0.3333, 1.0, 0.1257], ["N", 0.1667, 0.1667, 0.1257], ["N", 0.3333, 0.5, 0.1257], ["N", 0.5, 0.8333, 0.1257], ["N", 0.5, 0.3333, 0.1257], ["N", 0.6667, 0.6667, 0.1257], ["N", 0.8333, 1.0, 0.1257], ["N", 0.6667, 0.1667, 0.1257], ["N", 0.8333, 0.5, 0.1257], ["N", 0.0, 0.8333, 0.1257], ["N", 1.0, 0.3333, 0.1257], ["Ga", 0.1667, 0.6667, 0.1679], ["Ga", 0.3333, 1.0, 0.1679], ["Ga", 0.1667, 0.1667, 0.1679], ["Ga", 0.3333, 0.5, 0.1679], ["Ga", 0.5, 0.8333, 0.1679], ["Ga", 0.5, 0.3333, 0.1679], ["Ga", 0.6667, 0.6667, 0.1679], ["Ga", 0.8333, 1.0, 0.1679], ["Ga", 0.6667, 0.1667, 0.1679], ["Ga", 0.8333, 0.5, 0.1679], ["Ga", 0.0, 0.8333, 0.1679], ["Ga", 1.0, 0.3333, 0.1679], ["N", 0.0, 0.5, 0.1817], ["N", 0.1667, 0.8333, 0.1817], ["N", 0.0, 0.0, 0.1817], ["N", 0.1667, 0.3333, 0.1817], ["N", 0.3333, 0.6667, 0.1817], ["N", 0.3333, 0.1667, 0.1817], ["N", 0.5, 0.5, 0.1817], ["N", 0.6667, 0.8333, 0.1817], ["N", 0.5, 0.0, 0.1817], ["N", 0.6667, 0.3333, 0.1817], ["N", 0.8333, 0.6667, 0.1817], ["N", 0.8333, 0.1667, 0.1817], ["Ga", 0.0, 0.5, 0.2239], ["Ga", 0.1667, 0.8333, 0.2239], ["Ga", 0.0, 0.0, 0.2239], ["Ga", 0.1667, 0.3333, 0.2239], ["Ga", 0.3333, 0.6667, 0.2239], ["Ga", 0.3333, 0.1667, 0.2239], ["Ga", 0.5, 0.5, 0.2239], ["Ga", 0.6667, 0.8333, 0.2239], ["Ga", 0.5, 0.0, 0.2239], ["Ga", 0.6667, 0.3333, 0.2239], ["Ga", 0.8333, 0.6667, 0.2239], ["Ga", 0.8333, 0.1667, 0.2239], ["N", 0.1667, 0.6667, 0.2377], ["N", 0.3333, 1.0, 0.2377], ["N", 0.1667, 0.1667, 0.2377], ["N", 0.3333, 0.5, 0.2377], ["N", 0.5, 0.8333, 0.2377], ["N", 0.5, 0.3333, 0.2377], ["N", 0.6667, 0.6667, 0.2377], ["N", 0.8333, 1.0, 0.2377], ["N", 0.6667, 0.1667, 0.2377], ["N", 0.8333, 0.5, 0.2377], ["N", 0.0, 0.8333, 0.2377], ["N", 1.0, 0.3333, 0.2377], ["H", 0.3333, 1.0, 0.2597], ["H", 0.1667, 0.1667, 0.2597], ["H", 0.3333, 0.5, 0.2597], ["H", 0.5, 0.8333, 0.2597], ["H", 0.6667, 0.6667, 0.2597], ["H", 0.6667, 0.1667, 0.2597], ["H", 0.8333, 0.5, 0.2597], ["H", 0.0, 0.8333, 0.2597], ["H", 1.0, 0.3333, 0.2597], ["O", 0.9994, 0.7835, 0.8595], ["O", 0.172, 0.4941, 0.9131], ["O", 0.8212, 0.8208, 0.9146], ["Sc", 0.3211, 0.1144, 0.8327], ["Sc", 0.3417, 0.4904, 0.9334], ["Sc", 0.5741, 0.0388, 0.7973], ["Sc", 0.9988, 0.3253, 0.9322], ["O", 0.1651, 0.8258, 0.9611], ["O", 0.8353, 0.3391, 0.6895], ["Zn", 0.5015, 0.355, 0.7055], ["Sc", 0.6637, 0.1749, 0.6712], ["Sc", 0.1678, 0.8291, 0.8833], ["O", 0.3064, 0.8404, 0.6934], ["Sc", 0.8468, 0.1361, 0.8451], ["O", 0.1675, 0.3377, 0.6441], ["O", 0.4963, 0.1698, 0.693], ["O", 0.3215, 0.3517, 0.695], ["Sc", 0.8228, 0.499, 0.6713], ["Sc", 0.9827, 0.7561, 0.7817], ["O", 0.5001, 0.6798, 0.6889], ["O", 0.0014, 0.2892, 0.8675], ["O", 0.4947, 0.8353, 0.8681], ["O", 0.5517, 0.0031, 0.7523], ["O", 0.8192, 0.9471, 0.8553], ["O", 0.9379, 0.567, 0.8017], ["Sc", 0.6888, 0.4076, 0.7776], ["O", 0.4945, 0.512, 0.9608], ["O", 0.8541, 0.7946, 0.8044], ["O", 0.314, 0.2793, 0.8046], ["O", 0.1715, 0.2016, 0.7457], ["O", 0.001, 0.0123, 0.6449], ["O", 0.8328, 0.3252, 0.9149], ["Sc", 0.1603, 0.8406, 0.724], ["O", 0.4956, 0.0086, 0.6457], ["Sc", 0.5279, 0.0264, 0.8759], ["Sc", 0.1812, 0.1825, 0.6677], ["O", 0.9947, 0.9898, 0.9603], ["O", 0.6618, 0.9969, 0.9121], ["Zn", 0.0066, 0.6412, 0.8372], ["Zn", 0.4864, 0.8438, 0.6783], ["O", 0.663, 0.49, 0.9125], ["O", 0.1516, 0.0007, 0.6918], ["Sc", 0.8314, 0.9921, 0.9327], ["Sc", 0.6706, 0.1707, 0.9368], ["O", 0.5731, 0.6568, 0.8391], ["Sc", 0.6632, 0.9113, 0.7461], ["O", 0.5053, 0.1438, 0.9103], ["O", 0.6642, 0.8339, 0.9591], ["O", 0.8382, 0.1591, 0.9591], ["Sc", 0.9912, 0.8237, 0.9355], ["Sc", 0.654, 0.6722, 0.6672], ["Sc", 0.1664, 0.6585, 0.9373], ["O", 0.9835, 0.8466, 0.7417], ["O", 0.1642, 0.8371, 0.6443], ["O", 0.0044, 0.492, 0.9594], ["O", 0.8341, 0.1679, 0.6452], ["Zn", 0.1504, 0.2732, 0.8187], ["O", 0.9623, 0.1883, 0.8086], ["O", 0.5014, 0.9941, 0.9602], ["O", 0.7415, 0.2523, 0.7821], ["Sc", 0.9954, 0.8391, 0.6663], ["Sc", 0.9751, 0.918, 0.8364], ["O", 0.4984, 0.523, 0.6432], ["O", 0.5992, 0.5013, 0.7983], ["Sc", 0.6595, 0.7247, 0.7976], ["O", 0.1384, 0.7275, 0.7586], ["O", 0.3228, 0.8316, 0.9146], ["O", 0.0156, 0.673, 0.9145], ["Sc", 0.8891, 0.2095, 0.7713], ["O", 0.3973, 0.85, 0.8033], ["Sc", 0.8204, 0.0007, 0.6702], ["Sc", 0.173, 0.1582, 0.9394], ["Sc", 0.6612, 0.6458, 0.9353], ["Sc", 0.0163, 0.0317, 0.727], ["O", 0.8382, 0.8432, 0.6924], ["O", 0.6773, 0.9247, 0.7895], ["O", 0.1632, 0.4935, 0.6912], ["O", 0.1722, 0.33, 0.9598], ["O", 0.6844, 0.3404, 0.6449], ["O", 0.0224, 0.1866, 0.6938], ["Sc", 0.1572, 0.2475, 0.8784], ["Sc", 0.3427, 0.5169, 0.6685], ["O", 0.5116, 0.6656, 0.912], ["Zn", 0.5001, 0.3197, 0.8978], ["O", 0.3346, 0.9719, 0.8594], ["O", 0.3156, 0.1544, 0.6436], ["O", 0.8311, 0.5623, 0.7527], ["O", 0.6889, 0.846, 0.6435], ["Sc", 0.8249, 0.4876, 0.9321], ["O", 0.3374, 0.6631, 0.9592], ["O", 0.1683, 0.662, 0.8582], ["O", 0.3209, 0.1444, 0.9621], ["O", 0.6537, 0.1065, 0.8419], ["O", 0.2647, 0.4157, 0.8496], ["O", 0.4338, 0.1232, 0.7973], ["O", 0.689, 0.3319, 0.9609], ["O", 0.6646, 0.0032, 0.6918], ["Sc", 0.1567, 0.3491, 0.7232], ["O", 0.832, 0.6564, 0.9598], ["O", 0.3186, 0.6686, 0.6447], ["O", 0.8645, 0.0579, 0.7428], ["O", 0.9992, 0.5073, 0.6451], ["O", 0.2913, 0.0131, 0.7461], ["O", 0.1662, 0.9797, 0.9142], ["O", 0.4524, 0.2915, 0.8566], ["Sc", 0.339, 0.0029, 0.9374], ["Zn", 0.4948, 0.111, 0.7328], ["Sc", 0.4983, 0.8262, 0.9331], ["Sc", 0.3376, 0.195, 0.7677], ["Sc", 0.4599, 0.4428, 0.8319], ["Zn", 0.2809, 0.9003, 0.7831], ["O", 0.8304, 0.6684, 0.6445], ["Sc", 0.7866, 0.6831, 0.728], ["Zn", 0.0074, 0.5293, 0.7643], ["O", 0.1354, 0.9237, 0.8055], ["O", 0.0429, 0.3854, 0.7526], ["Zn", 0.3494, 0.7826, 0.8401], ["O", 0.5222, 0.3067, 0.7463], ["O", 0.0048, 0.687, 0.6914], ["O", 0.6642, 0.7258, 0.7515], ["O", 0.3109, 0.3129, 0.9107], ["Sc", 0.3371, 0.0138, 0.6683], ["Sc", 0.1647, 0.6698, 0.6696], ["O", 0.6788, 0.5326, 0.6952], ["Sc", 0.9941, 0.3396, 0.6681], ["Sc", 0.6376, 0.7837, 0.8723], ["O", 0.137, 0.1093, 0.849], ["O", 0.0153, 0.1576, 0.9149], ["Zn", 0.1488, 0.4879, 0.8691]]}, "definitions": "The barrier for holes is the channel's valence edge less the insulator's, and that for electrons is the insulator's conduction edge less the channel's. By our own rule, the glass's valence edge passes over one filled level for every 20 anions, which in oxides usually puts it 0.2 to 0.7 eV under the highest, and with nitrogen can put it further. Its conduction edge passes over up to as many empty levels that are spread over fewer than ten atoms.", "run_times": ["r²SCAN and HSE06 on the channel's crystal (4 atoms): 11 s on 16 vCPUs (Intel Xeon).", "melt, quench and vibrations of the glass with PET-MAD, 6 runs (108 atoms): 1,320 to 2,812 s each on 4 vCPUs (AMD EPYC, Intel Xeon).", "r²SCAN relaxation of the glass in the DFT code, 6 runs (108 atoms): 147 to 387 s each on 16 vCPUs (AMD EPYC, Intel Xeon).", "levels of the glass in the DFT code, once with HSE06 and twice with dielectric-dependent PBE0, 6 runs (108 atoms): 472 to 803 s each on 16 vCPUs (Intel Xeon).", "melt and quench of the insulator on the channel with PET-MAD, 10 runs (297 atoms): 1,403 to 1,915 s each on 16 vCPUs (AMD EPYC).", "r²SCAN relaxation of the stack in the DFT code, 10 runs (387 atoms): 379 to 889 s each on 16 vCPUs (Intel Xeon)."]}